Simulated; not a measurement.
{"formula": "BaMn2Si2O7", "space_group": "C2/c", "property": "Bader charges", "method": {"name": "r²SCAN+U (U = 1.7 eV on Mn), with Bader's analysis of the density", "program": "our DFT code", "known_error": "In our tests on over 100 crystals, our DFT code's and VASP's mean charges of an element differed by 0.01 e in the median, and by about 0.3 e at most, in perchlorates, where our DFT code's match a calculation with all the electrons."}, "notes": ["Sites are numbered by element in the order of the structure's list, and are given only where an element's atoms differ by 0.05 e or more.", "A Bader charge is not an oxidation state: in a salt it's usually smaller, and in an alloy it also counts how the atoms share the space.", "Our own script averages the atoms' charges, and gives any maximum of the density on a bond between two like atoms of a non-metal or metalloid to those atoms.", "The remaining notes are on the crystal's structure and ground state.", "In our tests on oxides of divalent Mn or Ni, the gap in r²SCAN with a U was mostly too narrow, by up to 1.8 eV.", "r²SCAN+U can choose the wrong magnetic order, or give one to a crystal that really has none."], "structure": {"cell": {"a": 7.306, "b": 12.991, "c": 14.007, "beta": 90.17}, "sites": [["Ba", "8f", 0.1972, 0.0168, 0.1212], ["Mn", "4e", 0, 0.2295, 0.25], ["Mn", "4e", 0, 0.7697, 0.25], ["Mn", "8f", 0.0328, 0.2334, 0.5094], ["Si", "8f", 0.1732, 0.3986, 0.6199], ["Si", "8f", 0.214, 0.3781, 0.1349], ["O", "8f", 0.0085, 0.3263, 0.8655], ["O", "8f", 0.0853, 0.2778, 0.1149], ["O", "8f", 0.087, 0.4831, 0.1207], ["O", "8f", 0.117, 0.1091, 0.9386], ["O", "8f", 0.1731, 0.1115, 0.2982], ["O", "8f", 0.2226, 0.1334, 0.7541], ["O", "8f", 0.2477, 0.3663, 0.5149]], "relaxed_in": "r²SCAN+U (U = 1.7 eV on Mn)", "starting_structure": "a calculated one from the Materials Project"}, "values": {"mean_charges_e": {"Ba": 1.69, "Mn": 1.52, "Si": 3.3, "O": -1.62}, "charges_of_unlike_sites_e": {"O1": -1.6, "O2": -1.59, "O3": -1.7, "O4": -1.62, "O5": -1.62, "O6": -1.6, "O7": -1.61}, "mean_basin_volumes_Å3": {"Ba": 25.1, "Mn": 11.3, "Si": 2.8, "O": 16.1}}, "ground_state": {"method": "r²SCAN+U", "program": "our DFT code", "energy_above_hull_meV_per_atom": 0, "magnetic_order": "ferrimagnetic"}, "run_times": {"this_property": ["Our DFT code, r²SCAN+U single point with Bader charges (48 atoms, 60 k-points, spin-polarised): 1.8 min on 16 vCPUs (AMD EPYC)."]}}